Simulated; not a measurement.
{"formula": "MoCr5Rh6", "space_group": "P2/m", "property": "plasma frequency and Fermi velocity", "method": {"name": "r²SCAN", "program": "The DFT code and BoltzTraP2 26.3.1", "known_error": "In our tests on 28 metals, its plasma frequencies missed the measured ones by 13% in the median and were mostly too high, most of all in the magnets Fe and FeSn, at 1.7 and 2.6 times the measured."}, "notes": ["BoltzTraP2 interpolated the bands from 10065 irreducible k-points. The sums over the Fermi surface are at 300 K, without spin–orbit coupling. The plasma frequency is Drude's, unscreened. All electrons are taken to have one mean free path λ, which isn't calculated. Correlations that make electrons heavier are left out.", "These are the figures of the magnetic order that is given, and can change much with that order.", "The remaining notes are on the crystal's structure and ground state.", "r²SCAN puts the magnetic metals Cr, Fe and Co too low in energy beside many of their compounds, so one that has been made can seem unstable, most of all where that element is among its competing phases.", "r²SCAN can give a metal moments that are too large, or that the real one lacks, and can choose the wrong order.", "r²SCAN's large moments on Cr made several metals' volumes over 5% too large in our tests."], "caution": "Some of these results are doubtful; see the notes after them.", "values": {"plasma_frequency_eV": 3.52, "rms_fermi_velocity_1e5_m_per_s": 2.7, "resistivity_times_mean_free_path_1e-16_ohm_m2": 12.7, "lowest_plasma_frequency_eV": 3.13, "highest_plasma_frequency_eV": 3.72, "resistivity_times_mean_free_path_along_best_axis_1e-16_ohm_m2": 11.3, "resistivity_times_mean_free_path_along_worst_axis_1e-16_ohm_m2": 15.3}, "structure": {"cell": {"a": 4.594, "b": 5.465, "c": 6.593, "beta": 92.53}, "sites": [["Mo", "1a", 0, 0, 0], ["Cr", "1b", 0, 0.5, 0], ["Cr", "2m", 0.3431, 0, 0.6621], ["Cr", "2n", 0.3387, 0.5, 0.6687], ["Rh", "2j", 0.5, 0.2495, 0], ["Rh", "4o", 0.1589, 0.2503, 0.3313]], "relaxed_in": "r²SCAN", "starting_structure": "a calculated one from the Alexandria database"}, "ground_state": {"method": "r²SCAN", "program": "dft", "energy_above_hull_meV_per_atom": 27, "magnetic_order": "antiferromagnetic"}, "notes_on_the_results": {"notes": ["The plasma frequency is 3.72 eV along b, 3.68 at 13° from the normal to the bc plane and 3.13 at 13° from c, with a root mean square of 3.52. On their own k-mesh, these sums have 0.90 states per eV and atom at the Fermi level.", "The resistivity times λ is 11.3 × 10⁻¹⁶ Ω m² along b, 12.1 at 19° from the normal to the bc plane and 15.3 at 19° from c, with a harmonic mean of 12.7.", "These figures aren't quite converged: between the two densest k-meshes that were used, the lowest, the middle and the highest plasma frequency differ by 0.14, 0.11 and 0.11 eV, and their root mean square by 3%."]}, "run_times": {"this_property": ["r²SCAN single point with band energies, 76 runs (24 atoms, 280 k-points, spin-polarised): from 71 s (bands at 74 k-points) to 4.2 min (bands at 246 k-points) on 16 vCPUs, summing to 2.8 h.", "BoltzTraP2, band interpolation and Boltzmann transport, 4 runs (24 atoms): from 6 s (32 bands, 74 irreducible k-points) to 18 s (34 bands, 1,262 irreducible k-points) on 4 vCPUs (AMD EPYC), summing to 40 s.", "BoltzTraP2, band interpolation and Boltzmann transport, 2 runs (24 atoms, 34 bands): 52 s (3,526 irreducible k-points) and 7.8 min (10,065 irreducible k-points) on 32 vCPUs (AMD EPYC).", "Together these used 50 vCPU-hours."]}}